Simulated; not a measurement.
{"formula": "Ti2AlC", "space_group": "P6_3/mmc", "property": "relaxed structure and ground state", "method": {"name": "revPBE", "program": "dft", "in_general": "The crystal is relaxed with density functional theory in a plane-wave PAW code, using revPBE, a GGA functional, with spin. DFT starts from a learned potential's guess (PET-MAD or PET-OMat) where that lies near the starting structure, and from the starting structure too where the guess goes far. A few collinear magnetic orders are tried wherever a moment survives, and the relaxation keeps the starting symmetry unless such an order lowers it. All this is at 0 K, for perfectly ordered crystals, without zero-point energy, spin–orbit coupling, a Hubbard U or long-range dispersion forces."}, "values": {"volume_Å3_per_atom": 14.2, "density_g_per_cm3": 3.94, "formation_energy_eV_per_atom": -0.696, "band_gap_eV": 0.0, "magnetic_order": "none"}, "structure": {"cell": {"a": 3.081, "c": 13.82}, "sites": [["Ti", "4f", "1/3", "2/3", 0.5831], ["Al", "2c", "1/3", "2/3", 0.25], ["C", "2a", 0, 0, 0]], "relaxed_in": "revPBE", "starting_structure": "a calculated one from the Materials Project", "before_relaxation": {"space_group": "P6_3/mmc", "cell": {"a": 3.057, "c": 13.686}, "sites": [["Ti", "4f", "1/3", "2/3", 0.584], ["Al", "2c", "1/3", "2/3", 0.25], ["C", "2a", 0, 0, 0]]}}, "notes_on_the_results": {"notes": ["Relaxed Ti₂AlC: space group P6_3/mmc, 8 atoms in the primitive cell, 14.20 Å³ per atom, 3.94 g/cm³", "Neighbours: Ti has 3 C at 2.12 Å, 9 Ti (3 at 2.90 and 6 at 3.08 Å) and 3 Al at 2.91 Å. Al has 6 Ti at 2.91 Å and 6 Al at 3.08 Å [anticuboctahedron]. C has 6 Ti at 2.12 Å [CTi₆ octahedron, angles 87 to 93°].", "Formation energy: −0.696 eV per atom, from hcp Ti (space group P6_3/mmc), fcc Al (space group Fm-3m) and graphite (space group P6_3/mmc).", "Magnetism: no moments. No lower state came from starting with parallel spins.", "Band gap (revPBE): none, so it is a metal. The density of states at the Fermi level, averaged over about 0.1 eV, is 0.34 per eV per atom."]}, "run_times": {"this_calculation": ["revPBE single point, 5 runs (8 atoms): from 2 s (432 k-points, light settings) to 13 s (432 k-points, spin-polarised, light settings) on 4 vCPUs (Intel Xeon), summing to 34 s.", "revPBE relaxation (8 atoms, 432 k-points, 6 steps): 24 s on 4 vCPUs (Intel Xeon).", "revPBE single point with band energies (8 atoms, 507 k-points, bands at 164 k-points): 11 s on 4 vCPUs (Intel Xeon).", "Together these used 4.6 vCPU-minutes."]}}